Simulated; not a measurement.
{"formula": "LiCaVO4", "space_group": "Cmcm", "property": "effective masses", "method": {"name": "r²SCAN without spin–orbit coupling or phonons, as the bare bands' conductivity masses, averaged over each edge's carriers at 300 K", "program": "The DFT code and BoltzTraP2 26.3.1"}, "notes": ["A carrier's mass is the harmonic mean over directions.", "The distance to the next band is the least at one k-point, among the states within 0.1 eV of the edge.", "Coordinates of k are in the reciprocal axes of the conventional cell.", "The remaining notes are on the crystal's structure and ground state.", "In a chromate or an alkali metal's vanadate, the gap in r²SCAN can be too wide, as four were by 15 to 23% in our tests."], "caution": "Some of these results are doubtful; see the notes after them.", "structure": {"cell": {"a": 5.996, "b": 9.018, "c": 6.597}, "sites": [["Li", "4c", 0, 0.3443, 0.25], ["Ca", "4a", 0, 0, 0], ["V", "4c", 0, 0.638, 0.25], ["O", "8f", 0, 0.2584, 0.536], ["O", "8g", 0.2268, 0.5182, 0.25]], "relaxed_in": "r²SCAN", "starting_structure": "a calculated one, made by putting other elements into a structure from the Materials Project or the Crystallography Open Database and relaxing it with the learned potential PET-OMat"}, "values": {"electron_mass_mₑ": 3.5, "electron_masses_by_direction_mₑ": {"along a": 2.1, "along b": 3.4, "along c": 12}, "electron_density_of_states_mass_mₑ": 3.5, "effective_density_of_conduction_states_at_300_K_per_cm3": 1.6e+20, "conduction_bottom_at": "Γ", "distance_to_the_next_conduction_band_eV": 0.0, "hole_mass_mₑ": 3.2, "hole_masses_by_direction_mₑ": {"along a": 1.3, "along c": 8.0, "along b": 13}, "hole_density_of_states_mass_mₑ": 7.3, "effective_density_of_valence_states_at_300_K_per_cm3": 5e+20, "valence_top_at": "zone-boundary point k = (0, 0, 0.5)", "distance_to_the_next_valence_band_eV": 0.0}, "ground_state": {"method": "r²SCAN", "program": "dft", "energy_above_hull_meV_per_atom": 19, "magnetic_order": "none"}, "notes_on_the_results": {"notes": ["Two bands meet at the valence top, to within 5 meV.", "The remaining notes are on the crystal's structure and ground state.", "The crystal lies 19 meV per atom above another structure of this formula, one from our own calculations in space group P2_1/c."], "on_the_method": {"known_error": "We have no test on bands as narrow as its electrons' and holes', whose masses depend strongly on the functional, and whose real carriers often hop as small polarons."}}, "run_times": {"this_property": ["r²SCAN single point with band energies, 2 runs (14 atoms, 48 k-points): 6 s (bands at 1 k-point) and 12 s (bands at 60 k-points) on 4 vCPUs (AMD EPYC).", "r²SCAN single point with band energies, 4 runs (14 atoms, 48 k-points): from 6 s (bands at 250 k-points) to 8 s (bands at 282 k-points) on 16 vCPUs (AMD EPYC), summing to 28 s.", "BoltzTraP2, band interpolation and Boltzmann transport (14 atoms, 8 bands, 560 irreducible k-points): 7 s on 4 vCPUs (AMD EPYC).", "Together these used 9.1 vCPU-minutes."]}}